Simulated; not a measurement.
{"formula": "V2O5", "space_group": "Pmmn", "property": "point defect", "of": {"defect": "Mo on V's site"}, "method": {"name": "HSE06 supercell at one k-point, with the atoms relaxed from where r²SCAN+rVV10 left them after a search in PBEsol, and corrected for its size, with r²SCAN+rVV10's changes of energy in a larger supercell of 224 atoms", "program": "VASP 6.6.1, with our DFT code for the band gap and the permittivities, and pydefect 0.10.1 for the correction", "known_error": "Twenty donors' levels were 0.13 eV from measured ones on average, but the eight deeper than 0.1 eV were 0.3 off and the worst 1.2; those tests had no larger supercell and no relaxation in the hybrid."}, "notes": ["Charges from +1 to −1 were calculated, in a supercell of 112 atoms whose images lie 11.0 Å apart. There, at one mean-value k-point, away from Γ, VASP relaxed twelve defect structures with PBEsol, and then, with r²SCAN+rVV10, the best at each charge that the defect held. A relaxation stops, often at its first step in the second functional, once it is predicted to gain under 4 meV more in the first or 8 meV in the second, and that gain is counted. One that runs out of steps may have up to 50 meV left. The size correction (after Kumagai and Oba) uses a static permittivity of 5 to 27 by axis.", "Only the nearest neighbours are listed, so longer bonds may be left out.", "In such a compound of V, HSE06's gap may be too wide as well as too narrow, and the levels' depths err with it.", "The remaining notes are on the crystal's structure and ground state.", "A real form can lie above another if it is made at high pressure or temperature. DFT can also misrank two forms, as r²SCAN puts rutile above anatase, and hcp Co above bcc.", "In our tests on thirteen oxides of pentavalent V, the gap in r²SCAN was from 13% narrower than the measured one to 30% wider, and more often wider."], "caution": "Some of these results are doubtful; see the notes after them.", "values": {"host_band_gap_eV": 3.37, "stable_charges": [1, 0], "further_charges_may_be_stable": true, "transition_levels": [{"charges": "+1/0", "above_valence_band_eV": 2.44, "below_conduction_band_eV": 0.93}], "capture_of_a_carrier": {"charge_before": 0, "captures": "hole", "zero_phonon_line_eV": 2.44, "relaxation_energy_eV": 0.79, "mean_phonon_energy_meV": 93, "huang_rhys_factor": 8.5, "classical_barrier_to_nonradiative_capture_eV": 0.86, "emission_peak_if_radiative_eV": 1.65, "emission_width_at_300_K_eV": 0.66}}, "structure": {"origin_choice": 2, "cell": {"a": 3.535, "b": 11.564, "c": 4.222}, "sites": [["V", "4e", 0.25, 0.1018, 0.1118], ["O", "2a", 0.25, 0.25, 1.0064], ["O", "4e", 0.25, 0.1032, 0.4852], ["O", "4e", 0.25, 0.5687, 0.9962]], "relaxed_in": "r²SCAN+rVV10", "starting_structure": "a calculated one from the Materials Project"}, "ground_state": {"method": "r²SCAN+rVV10", "program": "our DFT code", "energy_above_hull_meV_per_atom": 13, "magnetic_order": "none"}, "notes_on_the_results": {"notes": ["VASP then relaxed the perfect cell and three of the defect's structures in HSE06, on the same lattice but without dispersion forces. The perfect cell's atoms moved by up to 0.03 Å, which gained 0.65 eV, and the defect's structures were given the same moves beforehand. The valence-band top is the perfect cell's highest level, moved by r²SCAN's step from its k-point to the true top. The gap of 3.37 eV is HSE06's by our DFT code on r²SCAN's structure, plus the 0.11 eV by which relaxing widened it at the cell's k-point.", "With r²SCAN+rVV10, VASP also relaxed the states that are stable or nearly so in a larger supercell, of 224 atoms whose images lie 14.3 Å apart, and corrected them likewise. That changed their energies by −0.02 eV at +1 and +0.01 eV at 0. HSE06 wasn't run in that cell, and its energies at those charges are given the same changes.", "As the Fermi level rises through the gap, the defect's charge goes from +1 to 0. (+1/0) lies 2.44 eV above the valence-band top and 0.93 eV below the conduction-band bottom. No negative state was found to be stable in the gap (but no starting structure put a second electron into the first one's distortion).", "Counting from the valence-band top, the study from r²SCAN+rVV10's energies, in HSE06's gap of 3.26 eV on r²SCAN's structure, has (+1/0) at 2.71 eV. That study's energy at a charge of 0 isn't plain r²SCAN's, whose self-interaction tends to spread a carrier. The trapped electron's energy is taken from its orbital, as calculated in the same structure without that carrier.", "At a charge of +1, it has 4 O at 1.64 to 1.87 Å, where V had 4 O at 1.55 to 1.86 Å. At a charge of 0, with one unpaired electron and 76% of the atoms' spin on one V, it has 4 O at 1.65 to 1.90 Å, where V had 4 O at 1.55 to 1.86 Å.", "The defect's own relaxation in HSE06 gained 0.01 eV at +1 and 0.08 eV at 0. With self-interaction taken out, the study in r²SCAN traps an electron 0.55 eV from the conduction-band bottom, at a charge of 0. Methods can differ by half an eV or more on such a carrier, even on one structure.", "At a charge of 0 the defect can capture a hole from the valence-band top, which frees 2.44 eV. The atoms then move, by 1.8 amu^½ Å in mass-weighted distance, and give 0.79 eV to phonons, so the emission peaks at 1.65 eV. Of that relaxation, 0.20 eV is the correction for the cell's size, mostly for the ions' polarisation beyond it. The motion and its forces are only those within the cell. By the forces that set off that motion, the phonons' mean energy is 93 meV, and so the Huang–Rhys factor is 8.5. That makes the band 0.64 eV wide at half its height in the cold, and 0.66 eV at 300 K. The two states' parabolas cross 0.86 eV up, which is the classical barrier to capture without light. Any error in HSE06's gap passes into these energies. Stiff modes rule the phonons' mean energy, so the Huang–Rhys factor is a lower bound. This isn't the light of a transition within Mo's own d or f shells, which wasn't calculated. In our one test, HSE06 put the emission of C in GaN 0.6 eV too low.", "Where Mo has a partly filled d or f shell, its levels are less sure, since its starting structures and spins come from semilocal functionals, and a hybrid too can misplace such a shell. At a charge of −1 the extra electrons spread widely from each of the search's usual starting structures that settled in PBEsol, whose conduction band lies too low. So four distorted starting structures were relaxed again at a k-point where that band lies 0.09 eV higher. None gave a settled structure with those electrons localised in the gap. A DX centre isn't ruled out.", "The remaining notes are on the crystal's structure and ground state.", "The crystal's relaxation moved far from the starting structure.", "The crystal lies 13 meV per atom above another structure of this formula, one from our own calculations in space group P4/n."]}, "run_times": {"this_property": ["Our DFT code, r²SCAN single point, 2 runs (14 atoms): 8 s (48 k-points) and 14 s (224 k-points) on 4 vCPUs (AMD EPYC).", "Our DFT code, r²SCAN single point with band energies (14 atoms, 48 k-points, bands at 97 k-points): 6 s on 16 vCPUs (AMD EPYC).", "Our DFT code, r²SCAN single point with band energies, 3 runs (14 atoms): from 8 s (48 k-points, bands at 8 k-points) to 13 s (120 k-points, bands at 4 k-points) on 4 vCPUs (AMD EPYC), summing to 31 s.", "Our DFT code, HSE06 single point with band energies (14 atoms, 64 k-points, bands at 3 k-points): 50 s on 16 vCPUs (AMD EPYC).", "Our DFT code, r²SCAN DFPT Γ-point phonons, permittivity and Born charges with their ground state (14 atoms, 100 k-points, further k-points of its own for the field's response): 26 s on 16 vCPUs (AMD EPYC).", "pydefect, finite-size charge corrections, 22 runs: 2 to 8 s each on 4 vCPUs, summing to 76 s.", "Its runs, timed or not, include those on the perfect crystal, and the semilocal search for the defect's structures."]}}